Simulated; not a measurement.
{"formula": "Sc5Co2Ge", "space_group": "I4/mcm", "property": "relaxed structure and formation energy", "method": {"name": "r²SCAN", "program": "dft", "known_error": "On magnetic metals in our tests, it missed measured formation enthalpies by 0.08 eV per atom and volumes by 2% on average. Its competing phases and elements may have used any of our builds. Put on one zero, their energies agreed within 0.13 meV per atom in nine of ten, but about one magnetic run in fifty ended in another state."}, "notes": ["A learned potential took the relaxation's first steps, and DFT finished it. No distortion of lower symmetry was looked for, except any that an order of spins or orbitals brings, so the crystal may be unstable against one.", "The hull is built from a list of measured and predicted phases of these elements, in the same method. Most of those were relaxed by a learned potential and then loosely by DFT, which in a few left the potential's cell as it was.", "In our tests the cohesive energies of 22 transition metals missed by 0.4 eV per atom on average, and a compound carries its elements' errors in proportion.", "The states at the Fermi level are averaged over about 0.1 eV.", "A label such as Sc1 counts that element's sites, in the structure's order.", "The formation energy is relative to hcp Sc (ferromagnetic in r²SCAN, unlike the real metal; the moments lower that metal by about 40 meV per Sc atom), ferromagnetic fcc Co (lower in r²SCAN than its usual form) and diamond Ge.", "Our list of phases has no other structure of this formula, so none was compared.", "r²SCAN puts the magnetic metals Cr, Fe and Co too low in energy beside many of their compounds, so one that has been made can seem unstable, most of all where that element is among its competing phases. In our tests, the formation energies of CoSb, Co₂P, Zr₂Co, HfCo₂, FeGe, FeSi and Cr₃Si lay about 0.1 to 0.2 eV per atom above measured ones, but those of Pt's alloys with Cr or Fe (CrPt₃, FePt, FePt₃ and Fe₃Pt) lay about as far below.", "r²SCAN can give a metal moments that are too large, or that the real one lacks, and can choose the wrong order."], "caution": "Some of these results are doubtful; see the notes after them.", "structure": {"cell": {"a": 6.676, "c": 13.717}, "sites": [["Sc", "4c", 0, 0, 0], ["Sc", "16l", 0.1752, 0.6752, 0.1399], ["Co", "8h", 0.3838, 0.8838, 0], ["Ge", "4a", 0, 0, 0.25]], "relaxed_in": "r²SCAN", "before_relaxation": {"source": "a calculated one from the Alexandria database", "space_group": "I4/mcm", "cell": {"a": 6.666, "c": 13.734}, "sites": [["Sc", "4c", 0, 0, 0], ["Sc", "16l", 0.1759, 0.6759, 0.139], ["Co", "8h", 0.3791, 0.8791, 0], ["Ge", "4a", 0, 0, 0.25]]}}, "values": {"formation_energy_eV_per_atom": -0.38, "energy_above_hull_meV_per_atom": 74, "cohesive_energy_eV_per_atom": 4.56, "band_gap_eV": 0.0, "states_at_fermi_level_per_eV_per_atom": 0.77, "unenhanced_sommerfeld_coefficient_mJ_per_K2_per_mol_of_atoms": 1.83, "density_g_per_cm3": 4.51, "volume_Å3_per_atom": 19.11, "magnetic_order": "antiferromagnetic", "kind_of_order_is_decided_in_this_method": true, "net_moment_μB_per_formula_unit": 0.0, "dimensions_of_bonding": 3, "is_polar": false, "nearest_neighbours_Å": {"Co–Co": 2.19, "Sc–Co": 2.68, "Sc–Ge": 2.89}, "neighbours": {"Sc1": "4 Co at 2.68 Å, 8 Sc at 3.12 Å and 2 Ge at 3.43 Å", "Sc2": "3 Co (1 at 2.75 and 2 at 2.76 Å), 2 Ge at 2.89 Å and 8 Sc at 3.12 to 3.48 Å", "Co": "1 Co at 2.19 Å and 8 Sc (2 at 2.68, 2 at 2.75 and 4 at 2.76 Å)", "Ge": "10 Sc (8 at 2.89 and 2 at 3.43 Å)"}, "lowest_mixture_of_other_formulas": [{"formula": "ScCo", "space_group": "Pm-3m", "share_of_atoms": 0.5, "formation_energy_eV_per_atom": -0.295, "structure_is_from": "the Materials Project"}, {"formula": "Sc5Ge3", "space_group": "P6_3/mcm", "share_of_atoms": 0.333, "formation_energy_eV_per_atom": -0.919, "structure_is_from": "the Materials Project"}, {"formula": "Sc", "share_of_atoms": 0.167}], "energy_above_that_mixture_meV_per_atom": 74}, "notes_on_the_results": {"notes": ["The relaxed crystal is itself among the listed phases, one from Alexandria.", "In its magnetic order, a distortion strains the crystal by up to 0.4%, which is averaged out in the structure that is given."]}, "run_times": {"relaxation_and_ground_state": ["The learned potential PET-OMat, first guess at the structure, which DFT may not use (16 atoms): 12 s on 4 vCPUs (AMD EPYC).", "r²SCAN single point, 4 runs (16 atoms): from 18 s (147 k-points, light settings) to 90 s (144 k-points, spin-polarised, light settings) on 4 vCPUs (Intel Xeon), summing to 3.2 min.", "r²SCAN single point, 10 runs (spin-polarised): from 14 s (16 atoms, 147 k-points, light settings) to 3.1 min (32 atoms, 144 k-points) on 16 vCPUs, summing to 9.4 min.", "r²SCAN relaxation, 2 runs (spin-polarised): 29 s (16 atoms, 147 k-points, 7 steps) and 2.7 min (32 atoms, 60 k-points, 5 steps) on 16 vCPUs.", "r²SCAN single point, 2 runs (32 atoms, 72 k-points, spin-polarised, light settings): 4.2 to 4.6 min each on 16 vCPUs.", "r²SCAN single point with band energies (32 atoms, 144 k-points, bands at 76 k-points, spin-polarised): 4.3 min on 16 vCPUs (Intel Xeon).", "Together these used 7.1 vCPU-hours."]}}